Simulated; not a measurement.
{"material": "Ag(111) on Ni₂Si(101) (Co₂Si structure)", "family": "metal films on silicides and a germanide", "design": {"metal": "Ag(111)", "substrate": "Ni2Si(101)"}, "interface": "Ag(111) on Ni₂Si(101) (Co₂Si structure)", "metal_structure": "fcc", "model": "A clean film on a clean face, at 0 K. It is strained to a common cell with at least six of its atoms to a layer, and never to a smaller one or a multiple of that, even where the two lattices match, so it usually meets the face at many different sites. The work of adhesion is the work to part them, or twice the metal's surface energy if that is less. The contact angle follows from it by the Young–Dupré equation.", "method": "r²SCAN+rVV10 with PAW at 450 eV, in the DFT code. The learned potential PET-MAD searched for the face's reconstruction and the film's placing, and DFT relaxed the lowest that it found, with the ceramic's lower half held and the film's outer layers rigid. There is no dipole correction. Each material's crystal and surface energy, and an insulator's band edges, were calculated once beforehand, and aren't among this design's timed runs.", "check_against_measurements": {"summary": "No measurement of wetting was found for these crystals, so the values are unchecked. On insulating oxides and halides, the same method's changes were 0.73 J/m² off, against 0.84 for predicting none.", "properties": {}}, "work_of_adhesion_J_per_m2": 2.48, "work_to_part_J_per_m2": 2.48, "work_to_part_before_sides_relax_J_per_m2": 2.65, "work_to_part_by_PET_MAD_J_per_m2": 1.93, "contact_angle_degrees": 0, "metal_surface_energy_J_per_m2": 1.24, "ceramic_surface_energy_mean_of_both_faces_J_per_m2": 2.36, "first_layer_above_highest_ceramic_atom_angstrom": 1.91, "first_layer_to_nearest_ceramic_atom": {"Ag–Si": {"least_angstrom": 2.4, "mean_angstrom": 2.84}, "Ag–Ni": {"least_angstrom": 2.53, "mean_angstrom": 2.68}}, "in_the_top_angstrom_of_a_cell_of_the_bare_face": "2 Si and 3 Ni", "area_angstrom2": 126.3, "film_principal_strains": [0.0688, -0.0338], "angle_as_laid_between_film_shortest_in_plane_bond_and_face_shortest_repeat_degrees": 21.1, "k_mesh": [4, 2, 1], "crystals": ["Ni₂Si is indexed in Pnma, with a = 4.908 Å, b = 3.693 Å, c = 6.997 Å, as DFT relaxed it. It started from the Crystallography Open Database's entry 2310985, which PET-MAD relaxed first."], "structure_relaxed_by_PET_MAD": {"cell_angstrom": [[0.0, 7.386, 0.0], [-17.093, 0.0, 0.0], [0.0, 0.0, 31.093]], "elements": ["Si", "Si", "Si", "Si", "Ni", "Ni", "Ni", "Ni", "Ni", "Ni", "Ni", "Ni", "Ni", "Ni", "Ni", "Ni", "Si", "Si", "Si", "Si", "Ni", "Ni", "Ni", "Ni", "Ni", "Ni", "Ni", "Ni", "Si", "Si", "Si", "Si", "Ni", "Ni", "Ni", "Ni", "Ni", "Ni", "Ni", "Ni", "Ni", "Ni", "Ni", "Ni", "Si", "Si", "Si", "Si", "Si", "Si", "Si", "Si", "Ni", "Ni", "Ni", "Ni", "Ni", "Ni", "Ni", "Ni", "Ni", "Ni", "Ni", "Ni", "Si", "Si", "Si", "Si", "Ni", "Ni", "Ni", "Ni", "Ni", "Ni", "Ni", "Ni", "Si", "Si", "Si", "Si", "Ni", "Ni", "Ni", "Ni", "Ni", "Ni", "Ni", "Ni", "Ni", "Ni", "Ni", "Ni", "Si", "Si", "Si", "Si", "Si", "Si", "Si", "Si", "Ni", "Ni", "Ni", "Ni", "Ni", "Ni", "Ni", "Ni", "Ni", "Ni", "Ni", "Ni", "Si", "Si", "Si", "Si", "Ni", "Ni", "Ni", "Ni", "Ni", "Ni", "Ni", "Ni", "Si", "Si", "Si", "Si", "Ni", "Ni", "Ni", "Ni", "Ni", "Ni", "Ni", "Ni", "Ni", "Ni", "Ni", "Ni", "Si", "Si", "Si", "Si", "Ag", "Ag", "Ag", "Ag", "Ag", "Ag", "Ag", "Ag", "Ag", "Ag", "Ag", "Ag", "Ag", "Ag", "Ag", "Ag", "Ag", "Ag", "Ag", "Ag", "Ag", "Ag", "Ag", "Ag", "Ag", "Ag", "Ag", "Ag", "Ag", "Ag", "Ag", "Ag", "Ag", "Ag", "Ag", "Ag", "Ag", "Ag", "Ag", "Ag", "Ag", "Ag", "Ag", "Ag", "Ag", "Ag", "Ag", "Ag", "Ag", "Ag", "Ag", "Ag", "Ag", "Ag", "Ag", "Ag", "Ag", "Ag", "Ag", "Ag", "Ag", "Ag", "Ag", "Ag", "Ag", "Ag", "Ag", "Ag"], "positions_angstrom": [[-4.565, 0.921, 5.5], [-13.112, 0.921, 5.5], [-4.565, 4.615, 5.5], [-13.112, 4.615, 5.5], [-2.954, 2.768, 5.728], [-11.5, 2.768, 5.728], [-2.954, 6.461, 5.728], [-11.5, 6.461, 5.728], [-6.806, 0.922, 6.047], [-15.352, 0.922, 6.047], [-6.806, 4.615, 6.047], [-15.352, 4.615, 6.047], [-0.358, 2.768, 5.968], [-8.905, 2.768, 5.968], [-0.358, 6.461, 5.968], [-8.905, 6.461, 5.968], [-1.615, 0.921, 5.98], [-10.161, 0.921, 5.98], [-1.615, 4.614, 5.98], [-10.161, 4.614, 5.98], [-5.164, 2.768, 6.659], [-13.711, 2.768, 6.659], [-5.164, 6.461, 6.659], [-13.711, 6.461, 6.659], [-3.466, 0.922, 7.516], [-12.012, 0.922, 7.516], [-3.466, 4.615, 7.516], [-12.012, 4.615, 7.516], [-7.253, 2.769, 7.457], [-15.799, 2.769, 7.457], [-7.253, 6.462, 7.457], [-15.799, 6.462, 7.457], [-8.615, 0.922, 7.761], [-0.068, 0.922, 7.761], [-8.615, 4.616, 7.761], [-0.068, 4.616, 7.761], [-1.872, 2.77, 7.993], [-10.418, 2.77, 7.993], [-1.872, 6.463, 7.993], [-10.418, 6.463, 7.993], [-5.942, 0.923, 8.396], [-14.488, 0.923, 8.396], [-5.942, 4.616, 8.396], [-14.488, 4.616, 8.396], [-4.159, 2.769, 8.668], [-12.705, 2.769, 8.668], [-4.159, 6.462, 8.668], [-12.705, 6.462, 8.668], [-1.65, 0.923, 9.381], [-10.197, 0.923, 9.381], [-1.65, 4.616, 9.381], [-10.197, 4.616, 9.381], [-8.43, 2.77, 9.55], [-16.977, 2.77, 9.55], [-8.43, 6.463, 9.55], [-16.977, 6.463, 9.55], [-3.958, 0.923, 10.061], [-12.505, 0.923, 10.061], [-3.958, 4.616, 10.061], [-12.505, 4.616, 10.061], [-5.89, 2.77, 10.109], [-14.437, 2.77, 10.109], [-5.89, 6.463, 10.109], [-14.437, 6.463, 10.109], [-7.248, 0.923, 10.306], [-15.794, 0.923, 10.306], [-7.248, 4.616, 10.306], [-15.794, 4.616, 10.306], [-2.325, 2.77, 10.574], [-10.872, 2.77, 10.574], [-2.325, 6.463, 10.574], [-10.872, 6.463, 10.574], [-0.715, 0.911, 11.471], [-9.233, 0.942, 11.453], [-0.718, 4.601, 11.471], [-9.235, 4.63, 11.452], [-4.303, 2.769, 11.775], [-12.837, 2.779, 11.774], [-4.288, 6.458, 11.79], [-12.831, 6.468, 11.778], [-5.655, 0.926, 11.973], [-14.196, 0.926, 11.967], [-5.662, 4.619, 11.958], [-14.202, 4.62, 11.949], [-7.571, 2.791, 11.98], [-16.15, 2.76, 11.962], [-7.575, 6.478, 11.977], [-16.148, 6.446, 11.956], [-3.09, 0.934, 12.454], [-11.596, 0.94, 12.381], [-3.101, 4.588, 12.476], [-11.604, 4.621, 12.397], [-1.371, 2.755, 12.706], [-9.87, 2.798, 12.68], [-1.353, 6.441, 12.699], [-9.857, 6.479, 12.67], [-7.484, 0.942, 13.352], [-16.06, 0.9, 13.318], [-7.471, 4.648, 13.367], [-16.043, 4.604, 13.336], [-5.662, 2.794, 13.723], [-14.25, 2.79, 13.666], [-5.687, 6.457, 13.701], [-14.255, 6.447, 13.663], [-1.237, 0.894, 14.106], [-9.783, 0.944, 14.055], [-1.238, 4.597, 14.125], [-9.791, 4.65, 14.093], [-3.046, 2.748, 14.296], [-11.624, 2.802, 14.158], [-3.083, 6.446, 14.209], [-11.609, 6.483, 14.134], [-4.398, 0.926, 14.529], [-12.948, 0.947, 14.372], [-4.362, 4.591, 14.616], [-12.92, 4.638, 14.467], [-8.148, 2.807, 14.522], [-16.68, 2.741, 14.523], [-8.138, 6.496, 14.572], [-16.664, 6.438, 14.547], [-6.467, 0.971, 15.39], [-14.973, 0.92, 15.328], [-6.466, 4.645, 15.419], [-14.967, 4.577, 15.36], [-1.413, 2.699, 16.006], [-10.102, 2.848, 15.912], [-1.509, 6.399, 15.899], [-10.085, 6.538, 15.918], [-2.802, 0.889, 16.13], [-11.401, 0.993, 16.012], [-2.723, 4.529, 16.221], [-11.378, 4.703, 16.134], [-4.818, 2.777, 16.157], [-13.315, 2.778, 16.013], [-4.773, 6.452, 16.043], [-13.264, 6.519, 15.957], [-0.129, 0.777, 16.355], [-8.778, 1.027, 16.311], [-0.075, 4.602, 16.357], [-8.723, 4.667, 16.348], [-7.157, 2.808, 16.584], [-15.628, 2.693, 16.54], [-7.054, 6.552, 16.583], [-15.453, 6.436, 16.511], [-3.08, 2.395, 18.357], [-2.09, 7.17, 18.439], [-1.249, 4.552, 18.649], [-5.947, 2.668, 18.727], [-4.954, 7.565, 18.392], [-4.2, 4.93, 18.385], [-9.059, 2.959, 18.498], [-7.987, 0.397, 18.705], [-7.12, 5.14, 18.625], [-12.103, 3.403, 18.377], [-10.99, 0.838, 18.542], [-10.088, 5.577, 18.507], [-15.024, 4.197, 18.422], [-14.054, 1.259, 18.199], [-12.926, 6.094, 18.483], [-17.096, 2.051, 18.626], [-16.353, 6.702, 18.733], [-2.699, 3.91, 20.898], [-1.619, 1.365, 20.843], [-0.711, 6.137, 20.977], [-5.614, 4.353, 20.939], [-4.572, 1.716, 20.91], [-3.617, 6.521, 20.816], [-8.692, 4.76, 20.916], [-7.666, 2.164, 20.935], [-6.563, 6.951, 20.906], [-11.691, 5.2, 20.876], [-10.688, 2.601, 20.857], [-9.694, 7.359, 20.92], [-14.671, 5.71, 20.857], [-13.698, 3.07, 20.777], [-12.7, 0.466, 20.817], [-16.681, 3.592, 20.898], [-15.664, 0.959, 20.902], [-2.214, 5.608, 23.24], [-1.208, 3.001, 23.24], [-0.203, 0.394, 23.24], [-5.23, 6.042, 23.24], [-4.225, 3.435, 23.24], [-3.219, 0.828, 23.24], [-8.247, 6.477, 23.24], [-7.241, 3.87, 23.24], [-6.236, 1.263, 23.24], [-11.263, 6.911, 23.24], [-10.258, 4.304, 23.24], [-9.252, 1.697, 23.24], [-14.28, 7.346, 23.24], [-13.274, 4.739, 23.24], [-12.269, 2.132, 23.24], [-16.291, 5.173, 23.24], [-15.285, 2.566, 23.24], [-2.884, 2.421, 25.593], [-1.879, 7.201, 25.593], [-0.873, 4.594, 25.593], [-5.901, 2.856, 25.593], [-4.895, 7.635, 25.593], [-3.89, 5.028, 25.593], [-8.917, 3.29, 25.593], [-7.912, 0.683, 25.593], [-6.906, 5.463, 25.593], [-11.934, 3.725, 25.593], [-10.928, 1.118, 25.593], [-9.922, 5.897, 25.593], [-14.95, 4.159, 25.593], [-13.944, 1.552, 25.593], [-12.939, 6.332, 25.593], [-16.961, 1.987, 25.593], [-15.955, 6.766, 25.593]]}, "structure_relaxed_by_DFT": {"cell_angstrom": [[0.0, 7.386, 0.0], [-17.093, 0.0, 0.0], [0.0, 0.0, 31.093]], "elements": ["Si", "Si", "Si", "Si", "Ni", "Ni", "Ni", "Ni", "Ni", "Ni", "Ni", "Ni", "Ni", "Ni", "Ni", "Ni", "Si", "Si", "Si", "Si", "Ni", "Ni", "Ni", "Ni", "Ni", "Ni", "Ni", "Ni", "Si", "Si", "Si", "Si", "Ni", "Ni", "Ni", "Ni", "Ni", "Ni", "Ni", "Ni", "Ni", "Ni", "Ni", "Ni", "Si", "Si", "Si", "Si", "Si", "Si", "Si", "Si", "Ni", "Ni", "Ni", "Ni", "Ni", "Ni", "Ni", "Ni", "Ni", "Ni", "Ni", "Ni", "Si", "Si", "Si", "Si", "Ni", "Ni", "Ni", "Ni", "Ni", "Ni", "Ni", "Ni", "Si", "Si", "Si", "Si", "Ni", "Ni", "Ni", "Ni", "Ni", "Ni", "Ni", "Ni", "Ni", "Ni", "Ni", "Ni", "Si", "Si", "Si", "Si", "Si", "Si", "Si", "Si", "Ni", "Ni", "Ni", "Ni", "Ni", "Ni", "Ni", "Ni", "Ni", "Ni", "Ni", "Ni", "Si", "Si", "Si", "Si", "Ni", "Ni", "Ni", "Ni", "Ni", "Ni", "Ni", "Ni", "Si", "Si", "Si", "Si", "Ni", "Ni", "Ni", "Ni", "Ni", "Ni", "Ni", "Ni", "Ni", "Ni", "Ni", "Ni", "Si", "Si", "Si", "Si", "Ag", "Ag", "Ag", "Ag", "Ag", "Ag", "Ag", "Ag", "Ag", "Ag", "Ag", "Ag", "Ag", "Ag", "Ag", "Ag", "Ag", "Ag", "Ag", "Ag", "Ag", "Ag", "Ag", "Ag", "Ag", "Ag", "Ag", "Ag", "Ag", "Ag", "Ag", "Ag", "Ag", "Ag", "Ag", "Ag", "Ag", "Ag", "Ag", "Ag", "Ag", "Ag", "Ag", "Ag", "Ag", "Ag", "Ag", "Ag", "Ag", "Ag", "Ag", "Ag", "Ag", "Ag", "Ag", "Ag", "Ag", "Ag", "Ag", "Ag", "Ag", "Ag", "Ag", "Ag", "Ag", "Ag", "Ag", "Ag"], "positions_angstrom": [[-4.565, 0.921, 5.5], [-13.112, 0.921, 5.5], [-4.565, 4.615, 5.5], [-13.112, 4.615, 5.5], [-2.954, 2.768, 5.728], [-11.5, 2.768, 5.728], [-2.954, 6.461, 5.728], [-11.5, 6.461, 5.728], [-6.806, 0.922, 6.047], [-15.352, 0.922, 6.047], [-6.806, 4.615, 6.047], [-15.352, 4.615, 6.047], [-0.358, 2.768, 5.968], [-8.905, 2.768, 5.968], [-0.358, 6.461, 5.968], [-8.905, 6.461, 5.968], [-1.615, 0.921, 5.98], [-10.161, 0.921, 5.98], [-1.615, 4.614, 5.98], [-10.161, 4.614, 5.98], [-5.164, 2.768, 6.659], [-13.711, 2.768, 6.659], [-5.164, 6.461, 6.659], [-13.711, 6.461, 6.659], [-3.466, 0.922, 7.516], [-12.012, 0.922, 7.516], [-3.466, 4.615, 7.516], [-12.012, 4.615, 7.516], [-7.253, 2.769, 7.457], [-15.799, 2.769, 7.457], [-7.253, 6.462, 7.457], [-15.799, 6.462, 7.457], [-8.615, 0.922, 7.761], [-0.068, 0.922, 7.761], [-8.615, 4.616, 7.761], [-0.068, 4.616, 7.761], [-1.872, 2.77, 7.993], [-10.418, 2.77, 7.993], [-1.872, 6.463, 7.993], [-10.418, 6.463, 7.993], [-5.942, 0.923, 8.396], [-14.488, 0.923, 8.396], [-5.942, 4.616, 8.396], [-14.488, 4.616, 8.396], [-4.159, 2.769, 8.668], [-12.705, 2.769, 8.668], [-4.159, 6.462, 8.668], [-12.705, 6.462, 8.668], [-1.65, 0.923, 9.381], [-10.197, 0.923, 9.381], [-1.65, 4.616, 9.381], [-10.197, 4.616, 9.381], [-8.43, 2.77, 9.55], [-16.977, 2.77, 9.55], [-8.43, 6.463, 9.55], [-16.977, 6.463, 9.55], [-3.958, 0.923, 10.061], [-12.505, 0.923, 10.061], [-3.958, 4.616, 10.061], [-12.505, 4.616, 10.061], [-5.89, 2.77, 10.109], [-14.437, 2.77, 10.109], [-5.89, 6.463, 10.109], [-14.437, 6.463, 10.109], [-7.248, 0.923, 10.306], [-15.794, 0.923, 10.306], [-7.248, 4.616, 10.306], [-15.794, 4.616, 10.306], [-2.325, 2.77, 10.574], [-10.872, 2.77, 10.574], [-2.325, 6.463, 10.574], [-10.872, 6.463, 10.574], [-0.714, 0.914, 11.46], [-9.241, 0.94, 11.445], [-0.719, 4.603, 11.459], [-9.244, 4.629, 11.445], [-4.303, 2.77, 11.746], [-12.841, 2.778, 11.738], [-4.295, 6.459, 11.756], [-12.838, 6.467, 11.741], [-5.658, 0.929, 11.956], [-14.2, 0.923, 11.947], [-5.664, 4.619, 11.943], [-14.206, 4.618, 11.931], [-7.588, 2.792, 11.982], [-16.161, 2.763, 11.97], [-7.592, 6.476, 11.982], [-16.159, 6.443, 11.968], [-3.114, 0.93, 12.471], [-11.631, 0.939, 12.414], [-3.121, 4.594, 12.488], [-11.639, 4.624, 12.431], [-1.384, 2.756, 12.677], [-9.89, 2.796, 12.654], [-1.367, 6.444, 12.666], [-9.88, 6.478, 12.645], [-7.439, 0.941, 13.352], [-16.008, 0.903, 13.324], [-7.421, 4.648, 13.374], [-15.979, 4.599, 13.352], [-5.625, 2.799, 13.692], [-14.201, 2.784, 13.64], [-5.643, 6.463, 13.674], [-14.205, 6.442, 13.638], [-1.183, 0.896, 14.064], [-9.731, 0.944, 14.026], [-1.176, 4.6, 14.079], [-9.734, 4.651, 14.06], [-3.017, 2.755, 14.277], [-11.587, 2.799, 14.17], [-3.045, 6.447, 14.203], [-11.571, 6.481, 14.15], [-4.37, 0.931, 14.544], [-12.918, 0.942, 14.421], [-4.342, 4.598, 14.612], [-12.894, 4.629, 14.504], [-8.124, 2.804, 14.5], [-16.653, 2.741, 14.515], [-8.108, 6.498, 14.558], [-16.631, 6.437, 14.529], [-6.442, 0.985, 15.37], [-14.958, 0.909, 15.314], [-6.444, 4.656, 15.407], [-14.947, 4.565, 15.361], [-1.396, 2.709, 15.957], [-10.061, 2.836, 15.879], [-1.468, 6.4, 15.854], [-10.046, 6.523, 15.882], [-2.752, 0.89, 16.09], [-11.344, 0.98, 16.006], [-2.692, 4.544, 16.172], [-11.333, 4.684, 16.123], [-4.799, 2.786, 16.131], [-13.301, 2.764, 16.008], [-4.746, 6.459, 16.019], [-13.251, 6.505, 15.946], [-0.111, 0.788, 16.333], [-8.747, 1.011, 16.301], [-0.062, 4.598, 16.342], [-8.706, 4.662, 16.334], [-7.118, 2.818, 16.538], [-15.585, 2.677, 16.52], [-6.994, 6.568, 16.547], [-15.423, 6.433, 16.486], [-3.073, 2.355, 18.284], [-2.096, 7.146, 18.381], [-1.255, 4.541, 18.595], [-5.936, 2.603, 18.666], [-4.973, 7.498, 18.38], [-4.184, 4.884, 18.297], [-9.03, 2.927, 18.442], [-8.029, 0.318, 18.669], [-7.067, 5.099, 18.541], [-12.092, 3.388, 18.332], [-10.982, 0.814, 18.508], [-10.093, 5.539, 18.457], [-15.022, 4.203, 18.388], [-14.034, 1.258, 18.194], [-12.929, 6.081, 18.444], [-17.112, 2.052, 18.574], [-16.36, 6.702, 18.683], [-2.695, 3.89, 20.809], [-1.616, 1.351, 20.758], [-0.715, 6.13, 20.892], [-5.606, 4.329, 20.848], [-4.551, 1.699, 20.828], [-3.609, 6.494, 20.733], [-8.668, 4.757, 20.808], [-7.658, 2.148, 20.842], [-6.55, 6.932, 20.828], [-11.675, 5.203, 20.795], [-10.678, 2.604, 20.779], [-9.698, 7.354, 20.856], [-14.664, 5.721, 20.788], [-13.685, 3.078, 20.705], [-12.697, 0.466, 20.747], [-16.666, 3.603, 20.805], [-15.656, 0.972, 20.808], [-2.205, 5.61, 23.118], [-1.199, 3.003, 23.118], [-0.194, 0.396, 23.118], [-5.221, 6.044, 23.118], [-4.216, 3.437, 23.118], [-3.21, 0.83, 23.118], [-8.237, 6.479, 23.118], [-7.232, 3.872, 23.118], [-6.226, 1.265, 23.118], [-11.254, 6.913, 23.118], [-10.248, 4.306, 23.118], [-9.243, 1.699, 23.118], [-14.27, 7.348, 23.118], [-13.265, 4.741, 23.118], [-12.259, 2.134, 23.118], [-16.281, 5.175, 23.118], [-15.276, 2.568, 23.118], [-2.875, 2.424, 25.471], [-1.869, 7.203, 25.471], [-0.864, 4.596, 25.471], [-5.891, 2.858, 25.471], [-4.886, 7.638, 25.471], [-3.88, 5.03, 25.471], [-8.908, 3.292, 25.471], [-7.902, 0.686, 25.471], [-6.897, 5.465, 25.471], [-11.924, 3.727, 25.471], [-10.919, 1.12, 25.471], [-9.913, 5.9, 25.471], [-14.941, 4.162, 25.471], [-13.935, 1.554, 25.471], [-12.93, 6.334, 25.471], [-16.952, 1.989, 25.471], [-15.946, 6.768, 25.471]]}, "run_times": ["search of a film's placings with PET-MAD (212 atoms): 96 s on 16 vCPUs (Intel Xeon).", "r²SCAN+rVV10 relaxation of a slab (212 atoms): 692 s on 60 vCPUs (AMD EPYC).", "r²SCAN+rVV10 relaxation of a slab, 4 runs (68 to 144 atoms): 134 to 624 s each on 16 vCPUs (AMD EPYC, Intel Xeon)."]}